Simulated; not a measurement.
{"formula": "KTe2O6", "space_group": "C2/m", "property": "elastic stiffness", "method": {"name": "r²SCAN, from the stresses under small strains with the atoms relaxed, at 0 K", "program": "dft", "known_error": "In our tests of r²SCAN on semiconductors and insulators without moments, the bulk modulus was typically 6% from the measured one (167 crystals), and the shear modulus 4%, mostly too high (57)."}, "notes": ["The values leave out spin–orbit coupling.", "The remaining notes are on the crystal's structure and ground state.", "The gap in r²SCAN is typically 20 to 30% too narrow, by our tests."], "caution": "Some of these results are doubtful; see the notes after them.", "structure": {"cell": {"a": 12.428, "b": 7.268, "c": 12.127, "beta": 106.7}, "sites": [["K", "4i", 0.0575, 0, 0.6865], ["K", "4i", 0.4092, 0, 0.8083], ["Te", "2a", 0, 0, 0], ["Te", "2d", 0, 0.5, 0.5], ["Te", "4e", 0.25, 0.25, 0], ["Te", "4f", 0.25, 0.25, 0.5], ["Te", "4i", 0.2375, 0, 0.2599], ["O", "4i", 0.0843, 0, 0.1597], ["O", "4i", 0.2401, 0, 0.5561], ["O", "4i", 0.3025, 0, -0.0019], ["O", "4i", 0.4964, 0, 0.3499], ["O", "8j", 0.0886, 0.1884, 0.9569], ["O", "8j", 0.1156, 0.2972, 0.5418], ["O", "8j", 0.1664, 0.1876, 0.3452], ["O", "8j", 0.2392, 0.2649, 0.8428]], "relaxed_in": "r²SCAN", "starting_structure": "a measured one from the Crystallography Open Database"}, "values": {"bulk_modulus_GPa": null, "shear_modulus_GPa": null, "young_modulus_GPa": null, "poisson_ratio": null, "elastically_stable": null, "elastic_constants_GPa": null, "density_g_per_cm3": 4.94}, "ground_state": {"method": "r²SCAN", "program": "dft", "energy_above_hull_meV_per_atom": 0, "magnetic_order": "none"}, "notes_on_the_results": {"notes": ["A strain of about 1% moves atoms by up to 0.15 Å, too far for the stresses to be taken as linear in it, so there are no reliable elastic constants. The crystal is very soft along that motion, or unstable. Atoms of the site O3, counting that element's sites in the structure's order, move furthest, one of them roughly along c, under the strain ε₅ = +1.5%, ε₆ = −1.5% (x along a and y in the plane of a and b).", "A linear fit to the stresses all the same gives, in GPa, C₁₁ = 190, C₁₂ = 44.5, C₁₃ = 9.2, C₂₂ = 225, C₂₃ = 24.4, C₃₃ = 129, C₄₄ = 44.0, C₅₅ = 20.1, C₆₆ = 79.8, C₁₅ = 17.8, C₂₅ = −0.1, C₃₅ = 12.2, C₄₆ = −5.6 (atoms relaxed under strains of about 1%, x along a and y in the plane of a and b). Hill's mean of those gives a bulk modulus of 71.1 GPa and a shear modulus of 50.4 GPa. These numbers may be far off, and don't count as results.", "The remaining notes are on the crystal's structure and ground state.", "Learned potentials relaxed some other structures of this formula and put them higher, and DFT didn't calculate them, so one may still be lower."]}, "run_times": {"this_property": ["r²SCAN relaxation in a fixed cell for the elastic constants, 8 runs (36 atoms, 32 k-points): from 31 s (8 steps) to 1.9 min (9 steps) on 16 vCPUs, summing to 8.8 min."]}}